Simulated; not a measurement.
{"formula": "KCuSeBr6", "space_group": "C2", "property": "band gap", "method": {"name": "HSE06, without phonons or spin–orbit coupling, but for the values that name the coupling", "program": "dft", "known_error": "In our tests on 80 compounds of Cu or Ag, HSE06 missed the measured gap by 0.35 eV on average, and was usually too narrow."}, "notes": ["HSE06's band edges were sought on its k-mesh, at points where the ground state's bands lie at or near their edges, and where its own levels pointed to a narrower gap. So a place that symmetry doesn't fix is usually taken from those bands, and is only rough.", "Coordinates of k are in the reciprocal axes of the conventional cell.", "The remaining notes are on the crystal's structure and ground state.", "r²SCAN binds monovalent Cu in halides too weakly against divalent Cu and the metal, by 0.3 to 0.5 eV for each Cu atom in our tests against measurement. So it makes the real CuCl, CuBr and CuI unstable, and halides with less Cu too stable."], "structure": {"cell": {"a": 6.513, "b": 12.775, "c": 6.783, "beta": 98.48}, "sites": [["K", "2a", 0, 0, 0], ["Cu", "2b", 0, 0.4007, 0.5], ["Se", "2b", 0, 0.6921, 0.5], ["Br", "4c", 0.1548, 0.5329, 0.3038], ["Br", "4c", 0.2059, 0.8224, 0.3073], ["Br", "4c", 0.202, 0.2085, 0.2117]], "relaxed_in": "r²SCAN+rVV10", "starting_structure": "a calculated one from the Alexandria database"}, "values": {"band_gap_eV": 1.88, "gap_type": "indirect", "valence_top_at": "near k = (0.17, 1, 0.02)", "conduction_bottom_at": "near k = (0.2, 0, −0.29)", "least_direct_gap_eV": 1.92, "least_direct_gap_at": "near k = (0.18, 0, −0.28)", "band_gap_with_spin_orbit_eV": 1.79}, "ground_state": {"method": "r²SCAN+rVV10", "program": "dft", "energy_above_hull_meV_per_atom": 109, "band_gap_eV": 1.0, "magnetic_order": "none"}, "notes_on_the_results": {"notes": ["The gap with spin–orbit coupling is HSE06's, less the 0.09 eV that the coupling takes from the gap in r²SCAN on this structure."]}, "run_times": {"this_property": ["HSE06 single point with band energies (9 atoms, 4×4×4 k-mesh, bands at 3 k-points): 33 s on 16 vCPUs (Intel Xeon).", "r²SCAN single point, 2 runs (9 atoms): 12 s (36 k-points) and 27 s (144 k-points) on 4 vCPUs (Intel Xeon).", "r²SCAN single point with band energies (9 atoms, 36 k-points, bands at 93 k-points): 21 s on 16 vCPUs (Intel Xeon).", "r²SCAN single point with band energies, 2 runs (9 atoms, 36 k-points): 21 s (bands at 20 k-points) and 24 s (bands at 28 k-points) on 4 vCPUs (Intel Xeon).", "r²SCAN+SOC single point with band energies (9 atoms, 36 k-points, with a search for the band edges over many further k-points): 51 s on 16 vCPUs (Intel Xeon).", "Together these used 34 vCPU-minutes.", "Of these, the runs added for a study of the band edges with spin–orbit coupling (methods run: r²SCAN, r²SCAN+SOC) used 25 vCPU-minutes.", "A calculation may also rest on runs that weren't added for it."]}}